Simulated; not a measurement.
{"formula": "MgCoNi2C", "space_group": "P4/mmm", "property": "magnetic moments under pressure", "method": {"name": "r²SCAN, from cells of slightly less and more volume with the shape and atoms relaxed, at 0 K", "program": "dft", "known_error": "In our tests of r²SCAN on three strongly magnetic metals, the net moment's fall with pressure was within 12% of the measured one in two of them, but three times too small in YFe₂, and in 29 crystals whose d ln m/d ln V was 1 or more, another meta-GGA found no magnetic order in half, and typically differed by a factor of two in the rest."}, "notes": ["The remaining notes are on the crystal's structure and ground state.", "r²SCAN puts the magnetic metals Cr, Fe and Co too low in energy beside many of their compounds, so one that has been made can seem unstable, most of all where that element is among its competing phases.", "r²SCAN can give a metal moments that are too large, or that the real one lacks, and can choose the wrong order."], "caution": "Some of these results are doubtful; see the notes after them.", "structure": {"cell": {"a": 3.786, "c": 3.793}, "sites": [["Mg", "1a", 0, 0, 0], ["Co", "1c", 0.5, 0.5, 0], ["Ni", "2e", 0, 0.5, 0.5], ["C", "1d", 0.5, 0.5, 0.5]], "relaxed_in": "r²SCAN", "starting_structure": "a calculated one from the Alexandria database"}, "values": {"log_moment_slope_with_log_volume": 1.51, "hydrostatic_bulk_modulus_GPa": 181}, "ground_state": {"method": "r²SCAN", "program": "dft", "energy_above_hull_meV_per_atom": 39, "magnetic_order": "ferromagnetic"}, "notes_on_the_results": {"notes": ["With 2% less and more volume (steps of 0.02 in ln V), and the shape and atoms relaxed, in the same magnetic order, the pressure changes by +3.77 and −3.46 GPa, which is a bulk modulus of 181 GPa. Each 1% of volume changes a by 0.32% and c by 0.35%.", "The integral of the spin density's size, which is 0.43 μB per atom, changes by −3.08% when squeezed and by +2.94% when stretched, so d ln m/d ln V is 1.51. The net moment changes by −0.013 and +0.011 μB per formula unit.", "Its elastic constants didn't settle whether the structure is mechanically stable, and these results are for it with its symmetry kept."]}, "run_times": {"this_property": ["r²SCAN relaxation in a fixed cell, 5 runs (5 atoms, 1,458 k-points, spin-polarised, 1 step): 5 to 12 s each on 16 vCPUs (AMD EPYC), summing to 42 s."]}}